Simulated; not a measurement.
{"kind": "the pinning of a ferroelectric domain wall by a point defect", "material": "PbTiO₃", "phase": "the tetragonal perovskite (P4mm), whose non-polar parent is cubic", "condition": "a bulk crystal with a and b held at SrTiO₃'s measured lattice constant (doi:10.1007/s002690000103) and c relaxed, as in an epitaxial film", "wall": "180° wall on (100)", "defect": "a vacancy of Pb, with a charge of −2", "site": "at (0, 0, 0) of the non-polar parent's cell", "method": "Plane-wave PAW DFT at 0 K, with no applied field and no zero-point energy, in our DFT code, whose builds are named with the runs below. The main method is r²SCAN+rVV10, on whose forces the structures were relaxed. The periodic cell has 180 sites and two walls, and is 35 Å long. Its vectors are held at the clean cell's, midway through a step. The defect repeats every 7.8 Å along the wall, one to 65 Å², and every energy is for that area. A uniform background balances its charge, with no correction. Its images make a charged sheet, whose field can attract a wall that is more polarisable than a domain. One wall was put at 4 places, 3.9 Å apart. At each, the defect began on its own site, wherever the switching had carried that, and its diffusion wasn't searched. Deep in a domain the defect lies 11.7 Å or more from either wall. Each time DFT relaxed it, the learned potential PET-MAD then relaxed 11 shaken copies, and DFT tried the lowest other forms that it found, and those from the wall's other places, if any. A wall's stated distance leaves out any slide or lean of under a fifth of a step. At its lowest place, the host's moves and any empty site count from a clean cell whose wall lies only about there, which can shift them by 0.1 Å or more. A climbing elastic band joins each place to the next. It began on the clean wall's path, and on another too where PET-MAD found a lower one from other orders of the moving rows. The wall was held flat, so that all the rows of atoms in one plane reverse together, and PET-MAD proposed the band's steps. A wall that moves row by row meets lower barriers. The values in r²SCAN, PBEsol, LDA and HSE06 are single points on the main method's structures, which tend to agree better than separate relaxations would. In one test such points' barriers in the LDA and HSE06 changed by 15 mJ/m² with the cell's length, or about a fifth of a typical 180° wall's. Our DFT code's energies are on a shifted 3×3×1 k-mesh, where the relaxations and the images of the bands had 2×2×1, at a cutoff of 540 eV (510 in HSE06). Its search for lower electronic states was on for each of those points, which were closed shells, without spin.", "numerical_checks": "For 55 cases in AlN, GaN and ZnO, a cell of 1.5 or 2 times the area, with longer columns, changed 54 bindings by 0.012 eV on average (7% of their mean size, and 0.15 eV at most, though some under 0.04 eV rose by half or more), and one by 0.22 eV, or 46% (GaN's N vacancy with a charge of +3, which took another form in the wider cell). But the barrier through the defect, less the clean wall's, fell in 46 of the 47 that have one, on average by about 100% of its mean size, and in nine enough to change its sign. For three defects in PbTiO₃, at 2.25 times the area, those two changes were 27% and 87%. For six at HfO₂'s Pbca wall, at twice the area, they were 7% and 104%, and for a charged vacancy the second changed sign. At another of HfO₂'s (010) walls three bindings fell by 8 to 38%, most for a charged vacancy that had held the wall partway through a step. So barriers, and such bindings, hold only for the cell that is named. Other walls of fluorites, and the niobates, hadn't been compared so. In 16 cases VASP's bindings on the same structures differed by 4% on average. Three times as many shaken copies changed none of 15 defects in AlN, HfO₂ and PbTiO₃ by over 1 meV, but shakes can miss a lower form altogether. Only fluorites can have had such starts, and the method says if they did. ", "series": ["The 180° wall on (100), in PbTiO₃, a bulk crystal with a and b held at SrTiO₃'s measured lattice constant (doi:10.1007/s002690000103) and c relaxed, as in an epitaxial film, with a defect at (0, 0, 0) of the non-polar parent's cell, in a supercell of 180 sites, changing the defect"], "lab_check": "No measured barrier or binding energy was found, nor any directly measured wall energy, so those are unchecked. The check on walls' widths was missed. In the main method PbTiO₃'s 90° wall has a width 2ξ of 3.5 Å, against 10 to 15 Å imaged at room temperature (65 to 77% less), and its energy of 70 mJ/m² is 40% above an estimate from those images (both as quoted in arXiv:cond-mat/0109257). Its 180° wall on SrTiO₃'s lattice goes from −90% to +90% in 1.4 cells, against 2 to 3 (arXiv:2209.01912). BaTiO₃'s 90° wall couldn't be compared, since its unstrained tetragonal phase is unstable at 0 K. PbTiO₃'s c/a is 1.086 in the main method and 1.167 in plain r²SCAN, against 1.064 at room temperature (2 and 10% more; doi:10.1107/S2052520616005114). Fe paired with an oxygen vacancy pins walls more than Nb does, as the hardening of PZT suggests (PMC5458888).", "frame": "The wall lies in the xy plane, with the domain A above it and B below, and a step moves it upwards, so that B grows. From the non-polar parent, A's cations are shifted against its anions towards +x, and B's towards −x, and at a 90° wall both towards +z as well. A row is a line of atoms along x.", "meanings": "The binding energy is how far the lowest of the wall's places lies below the defect deep in the domain that it prefers. It's about zero or negative for a defect that repels the wall. The highest climb is the largest rise from any place to a later one as the wall passes, where steps beyond those calculated are taken to have the clean barrier.", "binding_energy_eV": {"r²SCAN+rVV10": 0.188, "r²SCAN": 0.192, "PBEsol": 0.171, "LDA": 0.194, "HSE06": 0.212}, "energy_deep_in_B_less_that_deep_in_A_eV": {"r²SCAN+rVV10": 0.001, "r²SCAN": 0.0, "PBEsol": 0.001, "LDA": 0.0, "HSE06": 0.0}, "clean_wall's_barrier_eV": {"r²SCAN+rVV10": 0.335, "r²SCAN": 0.349, "PBEsol": 0.336, "LDA": 0.379, "HSE06": 0.417}, "barrier_of_the_step_through_the_defect_upwards_and_downwards_eV": {"r²SCAN+rVV10": [0.375, 0.254], "r²SCAN": [0.387, 0.264], "PBEsol": [0.367, 0.259], "LDA": [0.407, 0.283], "HSE06": [0.454, 0.318]}, "highest_climb_to_pass_the_defect_upwards_and_downwards_eV": {"r²SCAN+rVV10": [0.524, 0.523], "r²SCAN": [0.541, 0.541], "PBEsol": [0.508, 0.507], "LDA": [0.573, 0.573], "HSE06": [0.63, 0.63]}, "agreement": "The methods agree on the sign of the defect's binding energy to the wall, and span 19% of the largest value. The methods agree on the sign of the barrier of the step through the defect, as the mean of its two directions, less the clean wall's, and span 41% of the largest value. The methods agree on the sign of the highest climb to pass the defect, in the harder direction, less the clean wall's barrier, and span 19% of the largest value.", "as_the_wall_passes": {"states": ["defect deep in A", "wall 3.9 Å below the defect", "top of band 1", "wall 0.0 Å below the defect", "top of band 2", "wall 3.9 Å above the defect", "top of band 3", "wall 7.8 Å above the defect", "defect deep in B"], "energies_eV": {"r²SCAN+rVV10": [0.0, -0.082, 0.177, -0.188, 0.187, -0.067, 0.283, -0.014, 0.001], "r²SCAN": [0.0, -0.085, 0.185, -0.192, 0.195, -0.069, 0.296, -0.014, 0.0], "PBEsol": [0.0, -0.078, 0.187, -0.171, 0.196, -0.063, 0.287, -0.013, 0.001], "LDA": [0.0, -0.09, 0.204, -0.194, 0.213, -0.07, 0.324, -0.014, 0.0], "HSE06": [0.0, -0.095, 0.23, -0.213, 0.241, -0.077, 0.362, -0.018, 0.0]}}, "in_r²SCAN+rVV10": {"clean_wall_energy_mJ_per_m2": 177, "single_domain": {"lattice_Å": {"a": 3.905, "c": 4.133}, "tensile_stress_GPa": {"a": 1.4, "c": 0.0}, "change_of_polarisation_as_the_wall_passes_by_Berry_phases_µC_per_cm2": 180.6}, "deep_in_A": {"a vacancy of Pb": {"distances_of_the_nearest_counter_ions_from_the_empty_site_Å": [2.66, 2.67, 2.67, 2.68, 2.81, 2.82]}, "furthest_move_of_a_host_atom": "O, by 0.16 Å"}, "deep_in_B": {"a vacancy of Pb": {"distances_of_the_nearest_counter_ions_from_the_empty_site_Å": [2.67, 2.67, 2.67, 2.67, 2.82, 2.82]}, "furthest_move_of_a_host_atom": "O, by 0.16 Å"}, "at_the_lowest_of_the_wall's_places": {"a vacancy of Pb": {"distances_of_the_nearest_counter_ions_from_the_empty_site_Å": [2.65, 2.66, 2.77, 2.78, 2.85, 2.87]}, "furthest_move_of_a_host_atom": "Pb, by 0.13 Å"}}, "from_the_last_filled_level_to_the_first_empty_one_on_the_k-mesh_deep_in_A_deep_in_B_and_at_the_lowest_place_eV": {"r²SCAN+rVV10": [2.43, 2.43, 2.47], "HSE06": [3.31, 3.31, 3.34], "with_the_walls_and_no_defect": {"r²SCAN+rVV10": 2.45, "HSE06": 3.34}}, "structure_in_r²SCAN+rVV10": {"about": "The atoms within 3.9 Å of the defect at the lowest of the wall's places, in Å from it.", "atoms": ["O -0.068 1.773 1.971", "O 0.053 1.771 -1.977", "O 2.143 1.752 -0.016", "O -2.164 1.752 0.011", "O 2.012 -0.219 2.013", "O -2.025 -0.219 -2.019", "O -0.091 -2.202 1.950", "O 0.076 -2.201 -1.956", "O 2.194 -0.210 -1.991", "O -2.211 -0.208 1.982", "O 2.069 -2.271 -0.009", "O -2.089 -2.270 0.005", "Ti 1.825 1.760 -1.889", "Ti -1.840 1.761 1.891", "Ti 1.868 -2.079 -1.903", "Ti 2.159 1.792 1.890", "Ti -1.882 -2.077 1.904", "Ti -2.173 1.792 -1.889", "Ti 2.193 -2.075 1.913", "Ti -2.207 -2.077 -1.912", "Pb -0.343 -0.167 -3.824", "Pb 0.333 -0.166 3.830", "Pb 0.002 -3.898 0.007"]}, "run_times": ["r²SCAN+rVV10 relaxation of the unit cell in our DFT code, with starts or steps proposed by the learned potential PET-MAD, and its Berry phases, 2 runs (5 atoms): 31 to 37 s each on 8 vCPUs (AMD EPYC).", "r²SCAN+rVV10 relaxations and elastic bands of a clean wall in our DFT code, with starts or steps proposed by the learned potential PET-MAD (45 atoms): 1,074 s on 8 vCPUs (AMD EPYC).", "r²SCAN+rVV10 single points in our DFT code, with a search for lower electronic states (45 atoms): 263 s on 8 vCPUs (AMD EPYC).", "r²SCAN+rVV10 relaxations and elastic bands of the clean wall in the defect's cell, in our DFT code, with starts or steps proposed by the learned potential PET-MAD (180 atoms): 1,959 s on 16 vCPUs (AMD EPYC).", "r²SCAN+rVV10 relaxations of the defect with the wall at one place, in our DFT code, with starts or steps proposed by the learned potential PET-MAD, 6 runs (179 atoms): 358 to 574 s each on 8 vCPUs (AMD EPYC).", "r²SCAN+rVV10 relaxations in our DFT code, where the defect's forms at the wall's places differed, from each other's: 6 s on 8 vCPUs (AMD EPYC).", "r²SCAN+rVV10 elastic bands of one step of the wall, in our DFT code, with starts or steps proposed by the learned potential PET-MAD, 3 runs (179 atoms): 1,198 to 1,987 s each on 8 vCPUs (AMD EPYC).", "r²SCAN+rVV10 single points in our DFT code, with a search for lower electronic states, 2 runs (179 to 180 atoms): 2,057 to 3,871 s each on 16 vCPUs (AMD EPYC, AMD EPYC 9755).", "r²SCAN single points in our DFT code, with a search for lower electronic states, 2 runs (179 to 180 atoms): 1,977 to 3,434 s each on 16 vCPUs (AMD EPYC, Intel Xeon 6975P-C).", "PBEsol single points in our DFT code, with a search for lower electronic states, 2 runs (179 to 180 atoms): 1,201 to 1,259 s each on 16 vCPUs (AMD EPYC 9755, Intel Xeon).", "LDA single points in our DFT code, with a search for lower electronic states, 2 runs (179 to 180 atoms): 327 to 1,117 s each on 16 vCPUs (AMD EPYC, Intel Xeon 6975P-C).", "HSE06 single points in our DFT code, with a search for lower electronic states, 2 runs (179 to 180 atoms): 246 to 436 s each on one H100."]}